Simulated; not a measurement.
{"formula": "CaMgGa4", "space_group": "P-6m2", "property": "orbital make-up of the electronic states", "method": {"name": "r²SCAN, with Löwdin's projections of the states", "program": "our DFT code", "known_error": "In our tests on 61 crystals, our DFT code and VASP agreed within 0.05 eV on a centre and 1 point on a share nine times in ten, but another choice of orbitals often changes a share by 10 to 60% of itself, and typically moves a centre by 0.1 eV, or by 0.3 for an early metal's d and 0.7 for a metal's p."}, "notes": ["Our DFT code projects the states on free atoms' orbitals, made orthogonal by Löwdin's method, and our own script averages over energy, so counts and shares are approximate.", "A shell's centre is the mean energy of the middle 80% of its filled states, over all its element's atoms, and its marks are the means around their 10% and 90% points. Its count includes its share of the bonds, so a formally empty shell has one too.", "Energies are from the Fermi level, and states are counted down to −17 eV. A shell may have gaps between its marks, so its centre is a mean and needn't be a level. Weight in a distant band can pull a mark far out, and the centre too.", "Densities of states are of both spins, and are converged to about 5%, except beside narrow peaks and in dips. Those at the Fermi level are averaged over about 0.1 eV, so beside a steep edge they take in its tail.", "The rest of the states lies in shells that aren't named, such as most elements' outer s, or in no orbital, as between the atoms. Most metals' empty p shells aren't projected on, so their neighbours' counts and shares take in part of that weight.", "The empty d shell of Ca is projected on for the shares, and not for the counts.", "The d shell of Ca is wide enough to take in part of the neighbours' states, so its weight at the Fermi level can be too high."], "structure": {"cell": {"a": 4.362, "c": 7.116}, "sites": [["Ca", "1a", 0, 0, 0], ["Mg", "1b", 0, 0, 0.5], ["Ga", "2h", "1/3", "2/3", 0.2156], ["Ga", "2i", "2/3", "1/3", 0.3065]], "relaxed_in": "r²SCAN", "starting_structure": "a calculated one from the Open Quantum Materials Database"}, "values": {"filled_shells": {"Ga 4s": {"electrons_per_atom": 1.2, "centre_eV": -6.9, "lower_mark_eV": -9.6, "upper_mark_eV": -2.9}, "Ga 4p": {"electrons_per_atom": 2.6, "centre_eV": -3.26, "lower_mark_eV": -7.7, "upper_mark_eV": -1.0}}, "states_at_the_fermi_level_per_eV_per_atom": 0.2, "mean_states_per_eV_per_atom_in_ranges_from_the_fermi_level": {"−1.5 to 0 eV": 0.29, "−0.3 to 0 eV": 0.16, "0 to 0.3 eV": 0.19, "0 to 1.5 eV": 0.33}, "shares_at_the_fermi_level_percent": {"Ga 4p": 49, "Ga 4s": 23, "Ca 3d": 10, "the rest": 19}, "states_at_the_fermi_level_per_eV_per_atom_of_its_element": {"Ca 3d": 0.11, "Ga 4s": 0.067, "Ga 4p": 0.15}}, "ground_state": {"method": "r²SCAN", "program": "our DFT code", "energy_above_hull_meV_per_atom": 0, "magnetic_order": "none"}, "notes_on_the_results": {"notes": ["Within 1.5 eV of the Fermi level the density of states, per eV and atom and averaged over about 0.1 eV, is highest (0.61) at the upper end of that range. Within 1.5 eV of the Fermi level it is lowest (0.12) at −0.30 eV."]}, "run_times": {"this_property": ["Our DFT code, r²SCAN single point with density of states, 2 runs (6 atoms, 500 k-points, 2,601-point k-mesh for the density of states): 42 to 43 s each on 4 vCPUs (AMD EPYC).", "Of these, the runs added for the analysis of the shells (methods run: r²SCAN) used 2.9 vCPU-minutes.", "Of these, the runs added for the analysis of the Fermi level (methods run: r²SCAN) used 2.8 vCPU-minutes.", "A calculation may also rest on runs that weren't added for it."]}}